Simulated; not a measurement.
{"formula": "WCl4", "space_group": "C2/m", "property": "relaxed structure and ground state", "method": {"name": "PBEsol", "program": "dft", "in_general": "The crystal is relaxed with density functional theory in a plane-wave PAW code, using PBEsol, a GGA functional, with spin. DFT starts from a learned potential's guess (PET-MAD or PET-OMat) where that lies near the starting structure, and from the starting structure too where the guess goes far. A few collinear magnetic orders are tried wherever a moment survives, and the relaxation keeps the starting symmetry unless such an order lowers it. All this is at 0 K, for perfectly ordered crystals, without zero-point energy, spin–orbit coupling, a Hubbard U or long-range dispersion forces."}, "values": {"volume_Å3_per_atom": 24.83, "density_g_per_cm3": 4.36, "formation_energy_eV_per_atom": -0.936, "band_gap_eV": 0.23, "least_direct_gap_eV": 0.3, "magnetic_order": "none"}, "structure": {"cell": {"a": 12.242, "b": 6.403, "c": 8.386, "beta": 130.93}, "sites": [["W", "4g", 0, 0.2059, 0], ["Cl", "4i", 0.2098, 0, 0.1814], ["Cl", "4i", 0.325, 0, 0.8486], ["Cl", "8j", 0.0206, 0.2378, 0.2899]], "relaxed_in": "PBEsol", "starting_structure": "a calculated one from the Materials Project", "before_relaxation": {"space_group": "C2/m", "cell": {"a": 12.186, "b": 6.467, "c": 8.289, "beta": 130.82}, "sites": [["W", "4g", 0, 0.2036, 0], ["Cl", "4i", 0.212, 0, 0.1833], ["Cl", "4i", 0.3233, 0, 0.8472], ["Cl", "8j", 0.0216, 0.2383, 0.295]]}}, "notes_on_the_results": {"notes": ["Relaxed WCl₄: space group C2/m, 10 atoms in the primitive cell, 24.83 Å³ per atom, 4.36 g/cm³", "Neighbours: W has 6 Cl (2 at 2.28, 2 at 2.35 and 2 at 2.49 Å) and 1 W at 2.64 Å [WCl₆ octahedron, angles 82 to 112°]. Cl1 has 2 W at 2.35 Å (68° apart). Cl2 has 2 W at 2.49 Å (98° apart). Cl3 has 1 W at 2.28 Å.", "The strongest bonds, judged by their lengths, form chains, and the shortest contact between those is Cl–Cl at 3.69 Å.", "Formation energy: −0.936 eV per atom, from bcc W (space group Im-3m) and Cl₂ molecules.", "Magnetism: no moments. No lower state came from starting with parallel or opposed spins.", "Band gap (PBEsol): 0.23 eV, indirect, from a point near k = (0, 0.73, 0) to the zone-boundary point k = (0, 0, 0.5). The least direct gap is 0.30 eV, at a point near k = (0, 0.7, 0). Here k is in the reciprocal axes of the conventional cell."]}, "run_times": {"this_calculation": ["PBEsol single point, 5 runs (10 atoms): from 4 s (45 k-points, light settings) to 16 s (45 k-points, spin-polarised) on 4 vCPUs (AMD EPYC), summing to 45 s.", "PBEsol relaxation, 2 runs (10 atoms): 6 s (144 k-points, 2 steps) and 17 s (100 k-points, 12 steps) on 16 vCPUs (AMD EPYC).", "PBEsol single point with band energies (10 atoms, 100 k-points, bands at 173 k-points): 9 s on 16 vCPUs (Intel Xeon).", "PBEsol single point with band energies, 2 runs (10 atoms, 100 k-points): 14 s (bands at 63 k-points) and 14 s (bands at 29 k-points) on 4 vCPUs (AMD EPYC).", "Together these used 13 vCPU-minutes."]}}